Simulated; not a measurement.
{"formula": "LaMnAuGe2", "space_group": "I-4m2", "property": "magnetocrystalline anisotropy and orbital moments", "method": {"name": "r²SCAN with spin–orbit coupling, in the projected form, by second variation, summed by tetrahedra", "program": "dft", "known_error": "On 20 ferromagnetic metals in our tests, given their measured structures and orders, it had the measured easy direction for 16 and the anisotropy constant within a factor of two for 10, but another order can reverse its sign. r²SCAN has no unique form for spins that can tilt. On 60 random magnets with small cells, in the DFT code but with smearing, older PAW data and coarser k-meshes, the spin–orbit part in its multicollinear form, which we trust less, differed from the projected form's by a median of 21%, and had the other sign for 6. In the projected form, second variation came within 10% of self-consistent runs for 56 of the 58 of those that had both."}, "notes": ["With so heavy an element, second variation can be a third off a self-consistent result.", "The anisotropy is for 0 K, and includes the dipolar energy. We haven't tested the orbital moments against measurements.", "The remaining notes are on the crystal's structure and ground state.", "r²SCAN can give a metal moments that are too large, or that the real one lacks, and can choose the wrong order."], "values": {"anisotropy_constant_MJ_per_m3": -3.17, "anisotropy_energy_meV_per_magnetic_atom": -2.0, "easy_plane_at_right_angles_to": "c", "direction_is_clear_of_the_k_point_error": true, "field_that_turns_it_out_of_the_plane_T": 17, "spin_magnetisation_T": 0.47, "orbital_moments_μB": {"spins along c": {"La": 0.004, "Mn": 0.01, "Au": 0.021}, "spins along a": {"La": 0.001, "Mn": 0.011, "Au": 0.01}}}, "structure": {"cell": {"a": 4.323, "c": 10.867}, "sites": [["La", "2a", 0, 0, 0], ["Mn", "2c", 0, 0.5, 0.25], ["Au", "2d", 0, 0.5, 0.75], ["Ge", "4e", 0, 0, 0.384]], "relaxed_in": "r²SCAN", "starting_structure": "a calculated one from the Open Quantum Materials Database"}, "ground_state": {"method": "r²SCAN", "program": "dft", "energy_above_hull_meV_per_atom": 0, "magnetic_order": "ferromagnetic"}, "notes_on_the_results": {"notes": ["Spin–orbit coupling is added to the collinear state by second variation. In r²SCAN the spin moments within atomic spheres are La 0.04, Mn 3.92, Au 0.04, Ge −0.05 μB.", "The spins lie in the plane at right angles to c. Along c they cost 2.01 meV per magnetic atom more, so K = −3.17 MJ/m³, to within about 0.10 from the k-points and how they are summed.", "In meV per magnetic atom, the energy along a less that along c is made of −1.87 from spin–orbit coupling in second variation with smearing, −0.12 from removing the smearing and −0.02 from the dipolar fields between the atoms (without a sample's shape). Half the change in each element's spin–orbit energy is La −0.20, Mn −0.03, Au −1.59, Ge +0.00. That splits what two elements cause together equally between them, and would add up to the first part if second order were exact.", "Orbital moments are means over a site's atoms, projected on orthogonalised (Löwdin) atomic orbitals, in second variation, and positive where parallel to the atom's spin.", "As a magnet it has no easy axis, and so no magnetic hardness.", "The dipolar part is summed over the spin density of the run without spin–orbit coupling. It leaves out each atom's field on itself, taking an atom to be all the points that lie nearest to it.", "In its projected form, r²SCAN sees the spin density only along the direction that is being tested, so a tilt of the spins away from that direction has no exchange field.", "The finest k-mesh has 11,664 points. The directions' energies are summed on it by tetrahedra, which have no smearing but converge more slowly with the k-mesh. The density, the spin and orbital moments and the elements' shares have a Gaussian smearing of 0.1 eV. The PAW data and the cutoff, of 528 eV, are the defaults of the DFT code."]}, "run_times": {"this_property": ["r²SCAN single point (5 atoms, 432 k-points, spin-polarised): 25 s on 4 vCPUs (Intel Xeon).", "NumPy and SciPy, dipolar sum over the spin density: 3 s on 4 vCPUs (Intel Xeon).", "r²SCAN single point with force-theorem magnetic anisotropy, continued from the converged state, 2 runs (5 atoms, 432 k-points, spin-polarised): 3.7 min (3,456-point k-mesh for the non-self-consistent bands) and 9.2 min (11,664-point k-mesh for the non-self-consistent bands) on 4 vCPUs (Intel Xeon).", "Together these used 54 vCPU-minutes."]}}